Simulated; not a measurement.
{"formula": "Sc3GaB4", "space_group": "Pmmm", "property": "plasma frequency and Fermi velocity", "method": {"name": "r²SCAN", "program": "The DFT code and BoltzTraP2 26.3.1", "known_error": "In our tests on 28 metals, its plasma frequencies missed the measured ones by 13% in the median and were mostly too high, most of all in the magnets Fe and FeSn, at 1.7 and 2.6 times the measured."}, "notes": ["BoltzTraP2 interpolated the bands from 371 irreducible k-points. The sums over the Fermi surface are at 300 K, without spin–orbit coupling. The plasma frequency is Drude's, unscreened. All electrons are taken to have one mean free path λ, which isn't calculated. Correlations that make electrons heavier are left out."], "structure": {"cell": {"a": 3.15, "b": 3.565, "c": 8.58}, "sites": [["Sc", "1a", 0, 0, 0], ["Sc", "2s", 0.5, 0, 0.3122], ["Ga", "1g", 0, 0.5, 0.5], ["B", "2r", 0, 0.5, 0.2042], ["B", "2t", 0.5, 0.5, 0.1066]], "relaxed_in": "r²SCAN", "starting_structure": "a calculated one from the Open Quantum Materials Database"}, "values": {"plasma_frequency_eV": 4.02, "rms_fermi_velocity_1e5_m_per_s": 5.25, "resistivity_times_mean_free_path_1e-16_ohm_m2": 17.1, "lowest_plasma_frequency_eV": 3.36, "highest_plasma_frequency_eV": 4.93, "resistivity_times_mean_free_path_along_best_axis_1e-16_ohm_m2": 11.2, "resistivity_times_mean_free_path_along_worst_axis_1e-16_ohm_m2": 23.9}, "ground_state": {"method": "r²SCAN", "program": "dft", "energy_above_hull_meV_per_atom": 65, "magnetic_order": "none"}, "notes_on_the_results": {"notes": ["The plasma frequency is 4.93 eV along a, 3.59 along c and 3.36 along b, with a root mean square of 4.02. On their own k-mesh, these sums have 0.27 states per eV and atom at the Fermi level.", "The resistivity times λ is 11.2 × 10⁻¹⁶ Ω m² along a, 22.4 along b and 23.9 along c, with a harmonic mean of 17.1."]}, "run_times": {"this_property": ["r²SCAN single point with band energies (8 atoms, 432 k-points, bands at 150 k-points): 14 s on 4 vCPUs (Intel Xeon).", "r²SCAN single point with band energies, 2 runs (8 atoms, 432 k-points): 4 s (bands at 371 k-points) and 5 s (bands at 320 k-points) on 16 vCPUs (AMD EPYC).", "BoltzTraP2, band interpolation and Boltzmann transport, 2 runs (8 atoms, 4 bands): 6 s (150 irreducible k-points) and 6 s (371 irreducible k-points) on 4 vCPUs (AMD EPYC).", "Together these used 4.1 vCPU-minutes."]}}